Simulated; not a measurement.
{"formula": "ScFeB4", "space_group": "Pbam", "property": "magnetic ground state among collinear orders", "method": {"name": "r²SCAN", "program": "dft", "known_error": "On metals of V to Ni other than oxides and halides in our tests, it told rightly whether a magnet has a net moment or is an antiferromagnet in 82 of 96, made strong magnets' net moments 14% too large on average, and gave moments to 13 of 22 that have no magnetic order."}, "values": {"magnetic_order": "none", "kind_of_order_is_decided_in_this_method": true, "net_moment_μB_per_formula_unit": 0.0}, "structure": {"cell": {"a": 5.748, "b": 11.096, "c": 3.22}, "sites": [["Sc", "4g", 0.1286, 0.15, 0], ["Fe", "4g", 0.1344, 0.4108, 0], ["B", "4h", 0.0228, 0.6932, 0.5], ["B", "4h", 0.1136, 0.5477, 0.5], ["B", "4h", 0.1356, 0.969, 0.5], ["B", "4h", 0.2119, 0.8148, 0.5]], "relaxed_in": "r²SCAN", "starting_structure": "a calculated one from the Materials Project"}, "ground_state": {"method": "r²SCAN", "program": "dft", "energy_above_hull_meV_per_atom": 0}, "notes_on_the_results": {"notes": ["This is the lowest state found from 15 collinear starts. With the two compared states relaxed and with the full k-points, this state lies 28 meV per Fe below parallel spins."]}}